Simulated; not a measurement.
{"formula": "Zn2Sn2AsP3", "space_group": "C2", "property": "point defect", "of": {"defect": "C on P's site", "site": ["P", "2b", 0, 0.7797, 0.5]}, "method": {"name": "r²SCAN supercell at one k-point, searched from several starting structures in PBEsol, corrected for its size, and set against HSE06's band edges", "program": "VASP 6.6.1, with our DFT code for the band edges and the permittivity, and pydefect 0.10.1 for the correction", "known_error": "Twenty-four acceptors' levels were 0.26 eV from measured ones on average, and mostly too deep; formation energies were 0.5 eV off for Schottky and Frenkel pairs, nearly all in halides, and a like calculation of neutral oxygen vacancies was 0.8 eV off."}, "notes": ["Charges from +1 to −1 were calculated, in a supercell of 48 atoms whose images lie 10.7 Å apart. There, at one mean-value k-point, away from Γ, VASP relaxed eleven defect structures with PBEsol, and then, with r²SCAN, the best at each charge that the defect held. A relaxation stops, often at its first step in the second functional, once it is predicted to gain under 4 meV more in the first or 8 meV in the second, and that gain is counted. One that runs out of steps may have up to 50 meV left. The size correction (after Kumagai and Oba) uses a static permittivity of 13.2 to 13.7 by axis. Of two sites it is on the one that is lowest at a charge of −1, by 0.07 eV in PBEsol. Its other charges were started only there, and on another site its levels may differ.", "Only the nearest neighbours are listed, so longer bonds may be left out."], "caution": "Some of these results are doubtful; see the notes after them.", "structure": {"cell": {"a": 12.781, "b": 5.695, "c": 5.71, "beta": 116.55}, "sites": [["Zn", "4c", 0.1293, 0, 0.8695], ["Sn", "4c", 0.1256, 0.512, 0.379], ["As", "2a", 0, 0.229, 0], ["P", "2b", 0, 0.7797, 0.5], ["P", "4c", 0.2501, 0.2582, 0.7693]], "relaxed_in": "r²SCAN", "starting_structure": "a calculated one from the Open Quantum Materials Database"}, "values": {"host_band_gap_eV": 1.39, "stable_charges": [0, -1], "transition_levels": [{"charges": "0/-1", "above_valence_band_eV": 0.02, "below_conduction_band_eV": 1.37, "kind": "shallow acceptor"}], "formation_energy_with_fermi_level_at_valence_band_top_eV": {"0": 2.92, "-1": 2.94}, "formation_energy_with_fermi_level_in_mid_gap_eV": 2.24, "growth_for_these_energies": {"favours_the_defect": "most", "chemical_potentials_from_elements_at_0_K_eV": {"C": 0.0, "P": -0.48}, "in_equilibrium_with": ["elemental C", "elemental Sn", "solid ZnSnP₂ from the Materials Project", "solid Zn₃P₂ from the Materials Project"]}}, "ground_state": {"method": "r²SCAN", "program": "our DFT code", "energy_above_hull_meV_per_atom": 3, "magnetic_order": "none"}, "notes_on_the_results": {"notes": ["Aligned by the mean electrostatic potential, HSE06's valence-band top lies 0.24 eV below r²SCAN's, and its conduction-band bottom 0.15 eV above r²SCAN's, whose gap is 1.00 eV with the supercell's settings. These values leave out spin–orbit coupling, which narrows the ground state's gap by 0.04 eV. Unless it is said below, a deep level stays put while those edges move, so its depth changes by that edge's shift.", "The level (0/−1) is shallow: no deeper state of its hole was found by a search that began in PBEsol, and a hydrogen-like model with a calculated band mass of 0.31 free-electron masses binds it by roughly 0.023 eV.", "At a charge of −1, it has 2 Zn at 2.05 Å and 2 Sn at 2.18 Å, where P had 2 Zn at 2.37 Å and 2 Sn at 2.52 Å.", "These energies put the crystal 3 meV per atom above its competing phases of other formulas, which is within the functional's error, so it is taken as level with them, which narrows the chemical potentials' range or fixes them.", "With the Fermi level at the valence-band top, the formation energy is 4.29 eV at a charge of +1. By these runs that charge is never stable, and in a larger cell the defect may not keep it.", "The remaining notes are on the crystal's structure and ground state.", "At its size, the gap in r²SCAN is typically 20 to 40% too narrow, by our tests, and can be under half the real one."]}, "run_times": {"this_property": ["Our DFT code, r²SCAN single point (8 atoms, 48 k-points): 13 s on 4 vCPUs (Intel Xeon Platinum 8488C).", "Our DFT code, HSE06 single point with band energies (8 atoms, 75 k-points, bands at 3 k-points): 86 s on 16 vCPUs (Intel Xeon).", "Our DFT code, r²SCAN single point with band energies (8 atoms, 5×5×5 k-mesh, bands at 4 k-points): 14 s on 4 vCPUs (Intel Xeon).", "Our DFT code, r²SCAN DFPT Γ-point phonons, permittivity and Born charges with their ground state (8 atoms, 128 k-points, 9×9×9 k-mesh for the density and further k-points of its own for the field's response): 2.2 min on 16 vCPUs (AMD EPYC).", "pydefect, finite-size charge corrections, 10 runs: 2 to 3 s each on 4 vCPUs, summing to 22 s.", "Its runs, timed or not, include those on the perfect crystal, and any on an element, but not those behind its hull of competing phases."]}}